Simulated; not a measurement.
{"formula": "TiAs2", "space_group": "Pnma", "property": "relaxed structure and formation energy", "method": {"name": "r²SCAN", "program": "dft", "known_error": "On compounds other than oxides and halides in our tests, it missed measured formation enthalpies by 0.06 eV per atom and volumes by 1.6% on average. Its competing phases and elements may have used any of our builds. Put on one zero, their energies agreed within 0.13 meV per atom in nine of ten, but about one magnetic run in fifty ended in another state."}, "notes": ["A learned potential took the relaxation's first steps, and DFT finished it. No distortion of lower symmetry was looked for, except any that an order of spins or orbitals brings, so the crystal may be unstable against one.", "The hull is built from a list of measured and predicted phases of these elements, in the same method. Most of those were relaxed by a learned potential and then loosely by DFT, which in a few left the potential's cell as it was.", "In our tests the cohesive energies of 22 transition metals missed by 0.4 eV per atom on average, and a compound carries its elements' errors in proportion.", "The states at the Fermi level are averaged over about 0.1 eV.", "A label such as As1 counts that element's sites, in the structure's order.", "The formation energy is relative to ω-Ti (lower in r²SCAN than its usual form) and black As (not its usual form)."], "structure": {"cell": {"a": 6.594, "b": 3.567, "c": 8.594}, "sites": [["Ti", "4c", 0.2355, 0.25, 0.1626], ["As", "4c", 0.074, 0.25, 0.8542], ["As", "4c", 0.1271, 0.25, 0.4569]], "relaxed_in": "r²SCAN", "before_relaxation": {"source": "a calculated one from the Alexandria database", "space_group": "Pnma", "cell": {"a": 6.638, "b": 3.576, "c": 8.629}, "sites": [["Ti", "4c", 0.2381, 0.25, 0.1632], ["As", "4c", 0.0708, 0.25, 0.8553], ["As", "4c", 0.1287, 0.25, 0.4563]]}}, "values": {"formation_energy_eV_per_atom": -0.686, "energy_above_hull_meV_per_atom": 20, "cohesive_energy_eV_per_atom": 4.16, "band_gap_eV": 0.0, "states_at_fermi_level_per_eV_per_atom": 0.19, "unenhanced_sommerfeld_coefficient_mJ_per_K2_per_mol_of_atoms": 0.46, "density_g_per_cm3": 6.5, "volume_Å3_per_atom": 16.84, "magnetic_order": "none", "dimensions_of_bonding": 3, "is_polar": false, "nearest_neighbours_Å": {"As–As": 2.56, "Ti–As": 2.63}, "neighbours": {"Ti": "9 As at 2.63 to 2.86 Å", "As1": "5 Ti (2 at 2.71, 2 at 2.73 and 1 at 2.86 Å) and 2 As at 2.80 Å", "As2": "4 As (2 at 2.56 and 2 at 2.80 Å) and 4 Ti (1 at 2.63, 2 at 2.67 and 1 at 2.78 Å)"}, "shortest_distances_of_other_pairs_Å": {"Ti–Ti": 3.57}, "lowest_mixture_of_other_formulas": [{"formula": "TiAs", "space_group": "P6_3/mmc", "share_of_atoms": 0.667, "formation_energy_eV_per_atom": -1.06, "structure_is_from": "the Materials Project"}, {"formula": "As", "share_of_atoms": 0.333}], "energy_above_that_mixture_meV_per_atom": 20}, "notes_on_the_results": {"notes": ["Through its 9 As, Ti shares faces with 4 Ti, edges with 8 Ti, and corners with 4 Ti.", "Another structure of this formula, one from the Materials Project in space group Pnnm, lies 9 meV per atom below the crystal. That structure has a formation energy of −0.695 eV per atom and 17.2 Å³ per atom, and is listed with 24 atoms in its primitive cell. On its own mesh of k-points, that structure's gap is zero in r²SCAN. The Materials Project or the COD lists a sample in that space group.", "The relaxed crystal is itself among the listed phases, one built by analogy with a form of HfAs₂.", "No lower state came from starting with parallel spins.", "It has no gap, as the valence and conduction bands overlap, by at least 0.47 eV."]}, "run_times": {"relaxation_and_ground_state": ["The learned potential PET-MAD, first guess at the structure, which DFT may not use (12 atoms): 10 s on 4 vCPUs (Intel Xeon).", "r²SCAN single point, 5 runs (12 atoms): from 13 s (168 k-points, light settings) to 38 s (420 k-points) on 4 vCPUs (Intel Xeon), summing to 2.2 min.", "r²SCAN relaxation (12 atoms, 192 k-points, 7 steps): 15 s on 16 vCPUs (AMD EPYC).", "r²SCAN single point with band energies, 2 runs (12 atoms, 240 k-points): 11 s (bands at 212 k-points) and 16 s (bands at 649 k-points) on 16 vCPUs (AMD EPYC).", "r²SCAN single point with band energies, 2 runs (12 atoms, 240 k-points, bands at 19 k-points): 23 to 32 s each on 4 vCPUs (Intel Xeon).", "Together these used 24 vCPU-minutes."]}}